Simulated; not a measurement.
{"formula": "Fe3Te3O9(TeO3)", "space_group": "P2_1/c", "property": "orbital make-up of the electronic states", "method": {"name": "r²SCAN+U (U = 2.5 eV on Fe), with Löwdin's projections of the states", "program": "our DFT code", "known_error": "In our tests on eleven compounds of Cr to Ni, VASP's U, which acts on other orbitals than our DFT code's, gave the d states 1 to 9 points more of the valence edge, in one made the lowest empty state another band's, and moved the d states' centre up by up to 0.4 eV and the anion's p down by up to 0.6 in the five where those were compared, while another choice of orbitals often changes a share by 10 to 60% of itself."}, "notes": ["Our DFT code projects the states on free atoms' orbitals, made orthogonal by Löwdin's method, and our own script averages over energy, so counts and shares are approximate.", "A shell's centre is the mean energy of the middle 80% of its filled states, over all its element's atoms, and its marks are the means around their 10% and 90% points. Its count includes its share of the bonds, so a formally empty shell has one too.", "What a shell has below the lowest energy that is counted, as in the 2s bands of N, O and F, is left out, so its count can be short.", "Energies are from the valence-band top, and states are counted down to −12 eV, or −17 for Te 5s. A shell may have gaps between its marks, so its centre is a mean and needn't be a level. Weight in a distant band can pull a mark far out, and the centre too.", "The U lowers the filled states of the shell that it acts on and raises the empty ones, so these figures depend on its size.", "The shares of the highest filled and the lowest empty state are means over any states that are degenerate with them. Those within 0.3 eV can differ, since a flatter band nearby can outweigh that state.", "The rest of the states lies in shells that aren't named, such as most elements' outer s, or in no orbital, as between the atoms. Most metals' empty p shells aren't projected on, so their neighbours' counts and shares take in part of that weight.", "These states are calculated without spin–orbit coupling, which would split Te 5p.", "The remaining notes are on the crystal's structure and ground state.", "In our tests on oxides, the gap in r²SCAN with a U missed measured ones by 0.5 eV on average, and was about as often too wide as too narrow.", "r²SCAN+U can choose the wrong magnetic order, or give one to a crystal that really has none."], "caution": "The crystal's structure or ground state is in some doubt; see the notes after the results.", "values": {"filled_shells": {"Fe 3d": {"electrons_per_atom": 5.8, "centre_eV": -5.63, "lower_mark_eV": -8.1, "upper_mark_eV": -1.6}, "Te 5s": {"electrons_per_atom": 1.4, "centre_eV": -9.29, "lower_mark_eV": -12.1, "upper_mark_eV": -1.9}, "Te 5p": {"electrons_per_atom": 1.9, "centre_eV": -5.54, "lower_mark_eV": -7.6, "upper_mark_eV": -2.3}, "O 2p": {"electrons_per_atom": 5.0, "centre_eV": -4.04, "lower_mark_eV": -7.3, "upper_mark_eV": -1.9}}, "shares_within_0.3_eV_of_the_valence_band_top_percent": {"Fe 3d": 86, "O 2p": 10, "Te 5p": 2, "Te 5s": 1, "the rest": 1}, "shares_within_0.3_eV_of_the_conduction_band_bottom_percent": {"Fe 3d": 88, "O 2p": 7, "Te 5p": 3, "the rest": 1}, "shares_of_the_highest_filled_state_percent": {"Fe 3d": 81, "O 2p": 15, "Te 5p": 2, "Te 5s": 1, "the rest": 1}, "shares_of_the_lowest_empty_state_percent": {"Fe 3d": 87, "Te 5p": 5, "O 2p": 5, "the rest": 2}}, "structure": {"cell": {"a": 9.196, "b": 7.415, "c": 15.847, "beta": 108.14}, "sites": [["Fe", "4e", 0.0771, 0.1235, 0.096], ["Fe", "4e", 0.173, 0.6328, 0.8024], ["Fe", "4e", 0.1831, 0.1307, 0.8056], ["Te", "4e", 0.0504, 0.622, 0.1354], ["Te", "4e", 0.3191, 0.6275, 0.5096], ["Te", "4e", 0.3347, 0.1418, 0.5322], ["Te", "4e", 0.4826, 0.1096, 0.2539], ["O", "4e", 0.0268, 0.6083, 0.6691], ["O", "4e", 0.0395, 0.1576, 0.6727], ["O", "4e", 0.1167, 0.6113, 0.5098], ["O", "4e", 0.1234, 0.1263, 0.5035], ["O", "4e", 0.1399, 0.1169, 0.3356], ["O", "4e", 0.1743, 0.6178, 0.264], ["O", "4e", 0.3019, 0.6835, 0.9268], ["O", "4e", 0.307, 0.071, 0.9327], ["O", "4e", 0.3211, 0.1692, 0.1134], ["O", "4e", 0.345, 0.5746, 0.7553], ["O", "4e", 0.3792, 0.5525, 0.1179], ["O", "4e", 0.3808, 0.2016, 0.79]], "relaxed_in": "r²SCAN+U (U = 2.5 eV on Fe)", "starting_structure": "a calculated one from the Materials Project"}, "ground_state": {"method": "r²SCAN+U", "program": "our DFT code", "energy_above_hull_meV_per_atom": 9, "magnetic_order": "antiferromagnetic"}, "notes_on_the_results": {"notes": ["The remaining notes are on the crystal's structure and ground state.", "The electrons with a U may settle in several states, and this is the lowest that a search found in this cell."]}, "run_times": {"this_property": ["Our DFT code, r²SCAN+U single point with density of states (76 atoms, 36 k-points, 224-point k-mesh for the density of states, spin-polarised): 60 min on 16 vCPUs (AMD EPYC)."]}}